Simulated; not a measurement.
{"formula": "Hf2Fe5SiB2", "space_group": "P4/mbm", "property": "orbital make-up of the electronic states", "method": {"name": "r²SCAN, with Löwdin's projections of the states", "program": "our DFT code", "known_error": "In our tests on 61 crystals, our DFT code and VASP agreed within 0.05 eV on a centre and 1 point on a share nine times in ten, but another choice of orbitals often changes a share by 10 to 60% of itself, and typically moves a centre by 0.1 eV, or by 0.3 for an early metal's d and 0.7 for a metal's p."}, "notes": ["Our DFT code projects the states on free atoms' orbitals, made orthogonal by Löwdin's method, and our own script averages over energy, so counts and shares are approximate.", "A shell's centre is the mean energy of the middle 80% of its filled states, over all its element's atoms, and its marks are the means around their 10% and 90% points. Its count includes its share of the bonds, so a formally empty shell has one too.", "Energies are from the Fermi level, and states are counted down to −12 eV, or −17 for Hf 5d, Si 3p and B 2p. A shell may have gaps between its marks, so its centre is a mean and needn't be a level. Weight in a distant band can pull a mark far out, and the centre too.", "Densities of states are of both spins, and are converged to about 5%, except beside narrow peaks and in dips. Those at the Fermi level are averaged over about 0.1 eV, so beside a steep edge they take in its tail.", "The rest of the states lies in shells that aren't named, such as most elements' outer s, or in no orbital, as between the atoms. Most metals' empty p shells aren't projected on, so their neighbours' counts and shares take in part of that weight.", "These states are calculated without spin–orbit coupling, which would split Hf 5d.", "The remaining notes are on the crystal's structure and ground state.", "r²SCAN puts the magnetic metals Cr, Fe and Co too low in energy beside many of their compounds, so one that has been made can seem unstable, most of all where that element is among its competing phases.", "r²SCAN can give a metal moments that are too large, or that the real one lacks, and can choose the wrong order."], "caution": "The crystal's structure or ground state is in some doubt; see the notes after the results.", "values": {"filled_shells": {"Hf 5d": {"electrons_per_atom": 3.1, "centre_eV": -2.88, "lower_mark_eV": -6.8, "upper_mark_eV": -0.8}, "Fe 3d": {"electrons_per_atom": 6.9, "centre_eV": -2.03, "lower_mark_eV": -4.3, "upper_mark_eV": -0.5}, "Si 3p": {"electrons_per_atom": 3.0, "centre_eV": -4.08, "lower_mark_eV": -6.9, "upper_mark_eV": -1.6}, "B 2p": {"electrons_per_atom": 2.7, "centre_eV": -3.94, "lower_mark_eV": -6.3, "upper_mark_eV": -1.6}}, "states_at_the_fermi_level_per_eV_per_atom": 0.42, "mean_states_per_eV_per_atom_in_ranges_from_the_fermi_level": {"−1.5 to 0 eV": 1.14, "−0.3 to 0 eV": 0.68, "0 to 0.3 eV": 0.39, "0 to 1.5 eV": 0.48}, "shares_at_the_fermi_level_percent": {"Fe 3d": 77, "Hf 5d": 10, "B 2p": 3, "Si 3p": 1, "the rest": 8}, "states_at_the_fermi_level_per_eV_per_atom_of_its_element": {"Hf 5d": 0.2, "Fe 3d": 0.65, "Si 3p": 0.055, "B 2p": 0.07}}, "structure": {"cell": {"a": 8.622, "c": 3.028}, "sites": [["Hf", "4g", 0.1771, 0.6771, 0], ["Fe", "2c", 0, 0.5, 0.5], ["Fe", "8j", 0.0653, 0.2165, 0.5], ["Si", "2a", 0, 0, 0], ["B", "4g", 0.38, 0.88, 0]], "relaxed_in": "r²SCAN", "starting_structure": "a calculated one from the Alexandria database"}, "ground_state": {"method": "r²SCAN", "program": "our DFT code", "energy_above_hull_meV_per_atom": 181, "magnetic_order": "ferrimagnetic", "kind_of_order_is_decided_in_this_method": false}, "notes_on_the_results": {"notes": ["Within 1.5 eV of the Fermi level the density of states, per eV and atom and averaged over about 0.1 eV, is highest (1.43) at −1.30 eV. Within 1.5 eV of the Fermi level it is lowest (0.35) at +0.10 eV.", "The remaining notes are on the crystal's structure and ground state.", "The magnetic order is undecided, since the lowest states are too close to rank with confidence.", "In its magnetic order, a distortion strains the crystal by up to 0.9% and shifts atoms by up to 0.04 Å, which is averaged out in the structure that is given."]}, "run_times": {"this_property": ["Our DFT code, r²SCAN single point with density of states (20 atoms, 192 k-points, 1,408-point k-mesh for the density of states, spin-polarised): 3.9 min on 16 vCPUs (AMD EPYC)."]}}